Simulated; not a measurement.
{"formula": "Ba2Sn8Sb", "space_group": "P-1", "property": "relaxed structure and formation energy", "method": {"name": "r²SCAN", "program": "dft", "known_error": "On alloys and other crystals with few anions or none in our tests, it missed measured formation enthalpies by 0.05 eV per atom and volumes by 1.5% on average. Its competing phases and elements may have used any of our builds. Put on one zero, their energies agreed within 0.13 meV per atom in nine of ten, but about one magnetic run in fifty ended in another state."}, "notes": ["The values with spin–orbit coupling rest on a further run, with no atom moved. All the others leave it out.", "The hull is built from a list of measured and predicted phases of these elements, in the same method. Most of those were relaxed by a learned potential and then loosely by DFT, which in a few left the potential's cell as it was.", "The states at the Fermi level are averaged over about 0.1 eV.", "A label such as Sn1 counts that element's sites, in the structure's order.", "The formation energy is relative to bcc Ba, grey Sn and rhombohedral Sb.", "Our list of phases has no other structure of this formula, so none was compared.", "r²SCAN puts grey tin, the reference for Sn, about 0.1 eV per atom too far below white tin, the metal (against the real difference in Mehl et al., arXiv:2010.07168). So a metal's formation energy can be about 0.1 eV too high for each Sn atom, as our fit to measured intermetallics also finds, with a wide scatter. That changes its energy above the hull only where elemental Sn is a competing phase."], "values": {"formation_energy_eV_per_atom": -0.294, "energy_above_hull_meV_per_atom": 123, "cohesive_energy_eV_per_atom": 3.27, "band_gap_eV": 0.0, "states_at_fermi_level_per_eV_per_atom": 0.42, "unenhanced_sommerfeld_coefficient_mJ_per_K2_per_mol_of_atoms": 1.0, "density_g_per_cm3": 6.55, "volume_Å3_per_atom": 31.04, "magnetic_order": "none", "formation_energy_with_spin_orbit_eV_per_atom": -0.294, "band_gap_with_spin_orbit_eV": 0.0, "states_at_fermi_level_with_spin_orbit_per_eV_per_atom": 0.42, "dimensions_of_bonding": 3, "is_polar": false, "nearest_neighbours_Å": {"Sn–Sn": 3.01, "Sn–Sb": 3.18, "Ba–Sb": 3.57}, "neighbours": {"Ba": "1 Sb at 3.57 Å, 12 Sn at 3.60 to 4.09 Å and 1 Ba at 4.09 Å [1 more Sn at 4.39 Å]", "Sn1": "5 Sn at 3.01 to 3.66 Å, 1 Sb at 3.18 Å and 3 Ba (1 at 3.75, 1 at 3.99 and 1 at 4.09 Å) [1 more Ba at 4.39 Å]", "Sn2": "6 Sn at 3.01 to 3.65 Å and 4 Ba at 3.60 to 3.76 Å", "Sn3": "5 Sn at 3.02 to 3.37 Å, 1 Sb at 3.19 Å and 3 Ba (2 at 3.63 and 1 at 3.75 Å)", "Sn4": "5 Sn at 3.02 to 3.66 Å, 1 Sb at 3.25 Å and 2 Ba at 3.62 and 3.63 Å", "Sb": "6 Sn (2 at 3.18, 2 at 3.19 and 2 at 3.25 Å) and 2 Ba at 3.57 Å"}, "lowest_mixture_of_other_formulas": [{"formula": "Sn", "share_of_atoms": 0.485}, {"formula": "BaSn2", "space_group": "P-3m1", "share_of_atoms": 0.318, "formation_energy_eV_per_atom": -0.696, "structure_is_from": "the Materials Project"}, {"formula": "Ba5Sn2Sb6", "space_group": "Pbam", "share_of_atoms": 0.197, "formation_energy_eV_per_atom": -0.99, "structure_is_by_analogy": true}], "energy_above_that_mixture_meV_per_atom": 123}, "structure": {"cell": {"a": 6.699, "b": 6.782, "c": 9.092, "alpha": 70.36, "beta": 76.94, "gamma": 61.7}, "sites": [["Ba", "2i", 0.2473, 0.5699, 0.3457], ["Sn", "2i", 0.0133, 0.738, 0.7642], ["Sn", "2i", 0.2815, 0.9751, 0.5058], ["Sn", "2i", 0.3251, 0.2104, 0.7626], ["Sn", "2i", 0.4493, 0.292, 0.0292], ["Sb", "1a", 0, 0, 0]], "relaxed_in": "r²SCAN", "before_relaxation": {"source": "a calculated one from the Alexandria database", "space_group": "P-1", "cell": {"a": 6.696, "b": 6.804, "c": 9.214, "alpha": 70.32, "beta": 77.46, "gamma": 61.17}, "sites": [["Ba", "2i", 0.2536, 0.5686, 0.3435], ["Sn", "2i", 0.022, 0.7254, 0.7719], ["Sn", "2i", 0.269, 0.9811, 0.507], ["Sn", "2i", 0.3311, 0.1926, 0.7567], ["Sn", "2i", 0.4369, 0.3013, 0.0238], ["Sb", "1a", 0, 0, 0]]}}, "notes_on_the_results": {"notes": ["DFT reaches this structure both by itself and after a learned potential has taken the relaxation's first steps. No distortion of lower symmetry was looked for, except any that an order of spins or orbitals brings, so the crystal may be unstable against one.", "No moments survive from a start with parallel spins."]}, "run_times": {"relaxation_and_ground_state": ["The learned potential PET-MAD, first guess at the structure, which DFT may not use (11 atoms): 13 s on 4 vCPUs (AMD EPYC).", "r²SCAN single point, 2 runs (11 atoms, 32 k-points, spin-polarised): 33 s each on 4 vCPUs (Intel Xeon).", "r²SCAN single point, 3 runs (11 atoms): from 9 s (120 k-points, light settings) to 15 s (280 k-points) on 16 vCPUs (AMD EPYC), summing to 35 s.", "r²SCAN relaxation, 2 runs (11 atoms): 13 s (48 k-points, 6 steps) and 25 s (120 k-points, 8 steps) on 16 vCPUs (AMD EPYC).", "r²SCAN single point with band energies (11 atoms, 144 k-points, bands at 384 k-points): 25 s on 16 vCPUs (Intel Xeon).", "r²SCAN single point with density of states (11 atoms, 75 k-points, 600-point k-mesh for the density of states): 17 s on 16 vCPUs (Intel Xeon).", "r²SCAN+SOC single point with density of states (11 atoms, 75 k-points, 600-point k-mesh for the density of states): 65 s on 16 vCPUs (AMD EPYC).", "Together these used 53 vCPU-minutes."]}}